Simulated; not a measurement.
{"formula": "BiNi2BP2O10", "space_group": "P2_1/m", "property": "pair of antisites", "of": {"defect": "Bi and Ni on each other's sites", "charge": 0}, "method": {"name": "r²SCAN+U (U = 2.4 eV on Ni) supercell, relaxed in a fixed cell", "program": "dft", "known_error": "It wasn't checked against measurement; in seven tests a larger cell changed it by up to 0.34 eV, and may change it by more where the two atoms aren't neighbours or leave their sites."}, "notes": ["Two nearby atoms of unlike elements, from among B, Bi and Ni, were exchanged in an antiferromagnetic supercell of 128 atoms that repeats every 10.2 Å, and all atoms were relaxed in the fixed cell.", "Only the neutral defect was calculated, though in a crystal with a gap a charged one may cost less.", "The values leave out spin–orbit coupling.", "The remaining notes are on the crystal's structure and ground state.", "In our tests on oxides of divalent Mn or Ni, the gap in r²SCAN with a U was mostly too narrow, by up to 1.8 eV.", "r²SCAN+U can choose the wrong magnetic order, or give one to a crystal that really has none."], "caution": "Some of these results are doubtful; see the notes after them.", "structure": {"cell": {"a": 5.053, "b": 11.26, "c": 6.334, "beta": 107.09}, "sites": [["Bi", "2e", 0.2487, 0.25, 0.0565], ["Ni", "4f", 0.151, 0.6059, 0.6648], ["B", "2e", 0.4377, 0.25, 0.512], ["P", "4f", 0.2937, 0.5645, 0.2144], ["O", "2e", 0.1513, 0.25, 0.3639], ["O", "2e", 0.6258, 0.25, 0.3743], ["O", "4f", 0.0834, 0.5492, 0.3452], ["O", "4f", 0.1463, 0.6253, 0.9921], ["O", "4f", 0.4302, 0.0518, 0.1813], ["O", "4f", 0.4658, 0.1446, 0.6543]], "relaxed_in": "r²SCAN+U (U = 2.4 eV on Ni)", "starting_structure": "a measured one from the Crystallography Open Database"}, "values": {"energy_to_exchange_two_nearby_atoms_eV": 2.07}, "ground_state": {"method": "r²SCAN+U", "program": "dft", "energy_above_hull_meV_per_atom": 0, "magnetic_order": "antiferromagnetic"}, "notes_on_the_results": {"notes": ["The cheapest pair is Bi–Ni (3.44 Å), whose exchange takes 2.07 eV.", "The mean distance to the atoms that were nearest to each site goes from 2.31 to 2.09 Å with Ni on Bi's site and from 2.10 to 2.35 Å with Bi on Ni's site. The distances that shorten by 0.4 Å or more, to under 3.6 Å, are 1 Ni–Ni from 3.45 to 2.91 Å, 1 Ni–O from 4.04 to 3.56 Å, 2 O–O from 3.59 to 3.18 Å and 1 O–O from 3.86 to 3.30 Å. One Ni atom moves by 0.6 Å.", "The exchanged atoms' moments: Ni −1.7 μB, against −1.7 on its own site. Each is counted in a sphere whose size follows the atom's shortest bond, so part of a change can come from that. The crystal's gap in r²SCAN+U is 4.09 eV, and the swap leaves 1.0 empty states in it, about 3.6 eV above the valence band. Further empty levels lie down to about 0.2 eV under the conduction band, and its filled levels lie up to about 0.2 eV above the valence band.", "With a U, electrons can settle in several states. Those beside the swap weren't fully searched, and no start moved an electron between atoms, so a lower state may have been missed.", "A learned potential (PET-OMat) gave DFT its first guesses. It also pushed the atoms around this pair to look for other minima, and the lowest that it reached in that way led DFT to a higher form. Also relaxed: Bi–Ni (3.45 Å), 0.09 eV higher; Bi–Ni (3.44 Å) from a pushed guess, 0.18 eV higher. Further pairs were relaxed only with that potential, which puts B–Ni (3.28 Å), B–Ni (3.09 Å) and B–Bi (2.76 Å) higher, though it can misrank them."]}, "run_times": {"this_property": ["The learned potential PET-OMat, relaxations of a supercell with an antisite pair (128 atoms, 5 defect positions): 3.0 min on 16 vCPUs (Intel Xeon).", "r²SCAN+U relaxation in a fixed cell, 4 runs (128 atoms, 6 k-points, spin-polarised): from 15 min (4 steps) to 21 min (8 steps) on 16 vCPUs (AMD EPYC), summing to 72 min.", "r²SCAN+U single point, 7 runs (spin-polarised): from 23 s (32 atoms, 24 k-points) to 13 min (128 atoms, 6 k-points) on 16 vCPUs (AMD EPYC), summing to 52 min.", "Together these used 34 vCPU-hours.", "Its runs, timed or not, include those on the perfect crystal."]}}